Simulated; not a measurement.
{"material": "amorphous Si₀.₇Ge₀.₃O₂ on Si", "family": "amorphous insulators on silicon, germanium and other cubic channels", "design": {"channel": "Si", "host": "Si", "guest": "Ge", "share": 0.3, "nitrogen": 0}, "what": "one periodic stack of amorphous Si₀.₇Ge₀.₃O₂ and Si(001), with two interfaces", "formula": "Ge13O102Si118", "method": "A stack is periodic, with two abrupt interfaces on Si(001), and has no native oxide, interlayer, hydrogen or fixed charge. The insulator has just enough extra anions to take the electrons of the faces' cut bonds. The insulator was melted and quenched between the faces by the learned potential PET-MAD, with every mass set to 25 u, under restraints that keep the channel whole, its back bonds free of anions, the anions apart and the film unpolarised. Then r²SCAN relaxed it for up to about eight steps at one k-point, with the channel's inner planes held, and lined up the two sides by the potentials at their atoms. The insulator's edges are medians over 6 cells of the glass alone, which PET-MAD quenched and r²SCAN relaxed. They are from PBE0 with 1/ε∞ of exact exchange, in one snapshot of PET-MAD's zero-point and 300 K vibrations. The channel's edges are HSE06's at r²SCAN's lattice, with the valence edge raised as spin–orbit coupling raises r²SCAN's. The code is our DFT code, but for the channel's lattice and spin–orbit shift and the glass's ε∞, which are VASP's.", "check_against_measurements": {"summary": "This method failed its check, against internal photoemission from one group on 12 channels and photoemission from seven groups on silicon. Between channels, a change in the insulator's conduction edge over the channel's valence edge was 0.68 eV off (root mean square), where 0.5 was allowed and predicting no change gives 0.70. A change of insulator was 0.69 eV off for electrons, against 0.64, and 0.87 for holes, against 0.92. Without silica, both were about twice as far off as predicting no change. Against internal photoemission, the conduction edges of insulators other than silica lay 0.5 eV too low on silicon, on average, and 0.5 eV too high on germanium. Barriers for holes were 0.7 eV too high on average, and Al₂O₃'s and HfO₂'s on silicon 0.9 to 2.3 eV too high. Nine of the alloy channels weren't compared, SiGe among them. The channel's gap, which the barrier for electrons subtracts, is unchecked, as are the density, the permittivity and the bonds.", "properties": {}}, "caveats": ["The potential feels no long-range field, and it sets where the ions near the interface end up, and so the interface's dipole. Melting eight pairs again in r²SCAN moved their mean barriers by up to 0.7 eV, and the standard errors leave that out.", "A stack has a gap if r²SCAN gives it over 0.3 eV at its one k-point. The others are averaged in, and the mean is unsound if they are the majority.", "By our own rule, a cell is partly crystallised if its cations' strongest Bragg peak is over half a perfect crystal's. Glassy ones have 0.15 to 0.4 of it, and some lie between.", "The hybrid's gaps of these glasses can miss those of real films by about 2 eV either way. Silica's is 9.9 eV against a measured 8.9 (Afanas'ev and Stesmans, 2000)."], "against_photoemission": "This very pair wasn't compared. In the check's SiO₂ on Si, the insulator's conduction edge over the channel's valence edge is 0.11 eV below the median of 3 series of measurements (whose values span 0.2 eV), and the barrier for holes is 1.13 eV above the median of 5 series of measurements (whose values span 0.5 eV). This design may miss by another amount.", "this_stack": {"electron_barrier_ev": 2.151, "hole_barrier_ev": 4.886, "r2scan_gap_at_one_k_point_ev": 0.445}, "mean_of_all_stacks": {"electron_barrier_ev": 2.339, "hole_barrier_ev": 4.699, "percent_with_a_gap": 60.0}, "partly_crystallised": false, "strongest_bragg_peak_of_the_cations": 0.26, "mean_atom_of_the_channel_faces": {"bonds_to_insulator_anions": 2.125, "bonds_to_insulator_cations": 0.0, "bonds_along_the_face": 0.0, "share_with_under_four_bonds": 0.0}, "largest_force_left_ev_angstrom": 0.078, "quench_ps": 13.8, "structure_from_learned_potential": {"lattice_angstrom": [[10.88, 0.0, 0.0], [0.0, 10.88, 0.0], [0.0, 0.0, 32.175]], "sites_fractional": [["Si", 0.9754, 0.9805, 0.4216], ["Si", 0.2838, 0.2607, 0.4251], ["Si", 0.9828, 0.483, 0.4215], ["Si", 0.2872, 0.7702, 0.4276], ["Si", 0.5042, 0.9716, 0.4244], ["Si", 0.7744, 0.2781, 0.4225], ["Si", 0.4826, 0.4769, 0.4245], ["Si", 0.7768, 0.77, 0.4358], ["Si", 0.1307, 0.3691, 0.3835], ["Si", 0.3899, 0.1197, 0.3828], ["Si", 0.1275, 0.8681, 0.3848], ["Si", 0.38, 0.6249, 0.3827], ["Si", 0.6274, 0.3775, 0.3808], ["Si", 0.8761, 0.1287, 0.3805], ["Si", 0.6366, 0.867, 0.3785], ["Si", 0.8703, 0.6297, 0.3807], ["Si", 0.0037, 0.2511, 0.3388], ["Si", 0.2511, 0.9993, 0.3411], ["Si", 0.0024, 0.7499, 0.3392], ["Si", 0.2502, 0.5009, 0.3402], ["Si", 0.5036, 0.2497, 0.3388], ["Si", 0.7511, 0.0028, 0.3381], ["Si", 0.5025, 0.7486, 0.3385], ["Si", 0.7493, 0.5033, 0.3381], ["Si", 0.125, 0.125, 0.2959], ["Si", 0.375, 0.375, 0.2959], ["Si", 0.125, 0.625, 0.2959], ["Si", 0.375, 0.875, 0.2959], ["Si", 0.625, 0.125, 0.2959], ["Si", 0.875, 0.375, 0.2959], ["Si", 0.625, 0.625, 0.2959], ["Si", 0.875, 0.875, 0.2959], ["Si", 0.0, 0.0, 0.2536], ["Si", 0.25, 0.25, 0.2536], ["Si", 0.0, 0.5, 0.2536], ["Si", 0.25, 0.75, 0.2536], ["Si", 0.5, 0.0, 0.2536], ["Si", 0.75, 0.25, 0.2536], ["Si", 0.5, 0.5, 0.2536], ["Si", 0.75, 0.75, 0.2536], ["Si", 0.125, 0.375, 0.2113], ["Si", 0.375, 0.125, 0.2113], ["Si", 0.125, 0.875, 0.2113], ["Si", 0.375, 0.625, 0.2113], ["Si", 0.625, 0.375, 0.2113], ["Si", 0.875, 0.125, 0.2113], ["Si", 0.625, 0.875, 0.2113], ["Si", 0.875, 0.625, 0.2113], ["Si", 0.0, 0.25, 0.1691], ["Si", 0.25, 0.0, 0.1691], ["Si", 0.0, 0.75, 0.1691], ["Si", 0.25, 0.5, 0.1691], ["Si", 0.5, 0.25, 0.1691], ["Si", 0.75, 0.0, 0.1691], ["Si", 0.5, 0.75, 0.1691], ["Si", 0.75, 0.5, 0.1691], ["Si", 0.125, 0.125, 0.1268], ["Si", 0.375, 0.375, 0.1268], ["Si", 0.125, 0.625, 0.1268], ["Si", 0.375, 0.875, 0.1268], ["Si", 0.625, 0.125, 0.1268], ["Si", 0.875, 0.375, 0.1268], ["Si", 0.625, 0.625, 0.1268], ["Si", 0.875, 0.875, 0.1268], ["Si", 0.0039, 0.9974, 0.0873], ["Si", 0.2453, 0.2521, 0.0848], ["Si", 0.9977, 0.5023, 0.0835], ["Si", 0.2545, 0.7446, 0.0856], ["Si", 0.4973, 0.0033, 0.0851], ["Si", 0.7431, 0.2522, 0.0843], ["Si", 0.5032, 0.4994, 0.0824], ["Si", 0.7472, 0.7513, 0.0816], ["Si", 0.1217, 0.3742, 0.0416], ["Si", 0.3725, 0.1299, 0.0437], ["Si", 0.1283, 0.8728, 0.0466], ["Si", 0.3696, 0.617, 0.0408], ["Si", 0.6233, 0.3739, 0.037], ["Si", 0.8721, 0.1166, 0.0489], ["Si", 0.6121, 0.8772, 0.0409], ["Si", 0.8781, 0.6287, 0.0384], ["Si", 0.972, 0.2567, 0.0064], ["Si", 0.2684, 0.9786, 0.0056], ["Si", 0.0396, 0.732, 0.0011], ["Si", 0.2404, 0.4972, 0.9961], ["Si", 0.4603, 0.2758, 0.9985], ["Si", 0.756, 0.9935, 0.0036], ["Si", 0.465, 0.7671, 0.9995], ["Si", 0.7809, 0.475, 0.9967], ["O", 0.3471, 0.6628, 0.8768], ["O", 0.2493, 0.495, 0.6188], ["O", 0.795, 0.348, 0.5531], ["O", 0.2055, 0.0244, 0.9626], ["O", 0.0453, 0.0364, 0.4616], ["O", 0.8334, 0.4782, 0.8672], ["O", 0.947, 0.327, 0.7002], ["O", 0.8791, 0.3636, 0.9882], ["O", 0.2817, 0.3214, 0.7229], ["O", 0.9346, 0.9849, 0.5319], ["O", 0.0108, 0.6188, 0.8294], ["Si", 0.0081, 0.0905, 0.5072], ["Si", 0.4559, 0.0686, 0.6285], ["O", 0.2172, 0.6865, 0.6655], ["O", 0.4242, 0.4738, 0.5488], ["Si", 0.2685, 0.1613, 0.5181], ["O", 0.4992, 0.0726, 0.8134], ["Si", 0.9896, 0.2059, 0.7937], ["O", 0.8456, 0.7353, 0.9054], ["O", 0.6531, 0.5366, 0.5412], ["O", 0.7489, 0.1061, 0.9692], ["O", 0.6192, 0.6492, 0.8824], ["O", 0.0138, 0.8054, 0.9563], ["O", 0.4184, 0.054, 0.8935], ["O", 0.0258, 0.7568, 0.7131], ["Si", 0.9138, 0.3377, 0.8766], ["O", 0.0117, 0.1686, 0.967], ["Ge", 0.8724, 0.5525, 0.8133], ["Si", 0.3992, 0.0125, 0.8453], ["O", 0.9212, 0.2083, 0.5019], ["O", 0.6025, 0.0929, 0.7374], ["O", 0.7076, 0.2358, 0.4651], ["Si", 0.1172, 0.0227, 0.8515], ["Si", 0.4311, 0.3961, 0.8771], ["O", 0.504, 0.7143, 0.9538], ["O", 0.3873, 0.8803, 0.4335], ["O", 0.9307, 0.0725, 0.6802], ["O", 0.5052, 0.2701, 0.88], ["O", 0.3616, 0.3849, 0.9935], ["O", 0.7217, 0.1088, 0.5468], ["Si", 0.9519, 0.4609, 0.7221], ["Ge", 0.5474, 0.7659, 0.6299], ["O", 0.0388, 0.5419, 0.4642], ["O", 0.7197, 0.8809, 0.5331], ["O", 0.9213, 0.2919, 0.8293], ["O", 0.9278, 0.8456, 0.7955], ["O", 0.7562, 0.6628, 0.8156], ["O", 0.0935, 0.0961, 0.8941], ["O", 0.0594, 0.7489, 0.5083], ["O", 0.6491, 0.7724, 0.4638], ["Si", 0.3855, 0.9182, 0.5486], ["O", 0.269, 0.4647, 0.7889], ["Si", 0.5393, 0.4704, 0.5174], ["Si", 0.7021, 0.4416, 0.5775], ["O", 0.0469, 0.4225, 0.5754], ["O", 0.3629, 0.0416, 0.6676], ["O", 0.8706, 0.9823, 0.9115], ["Ge", 0.3453, 0.7388, 0.8275], ["O", 0.1326, 0.1186, 0.5322], ["O", 0.0281, 0.0811, 0.8169], ["Ge", 0.4582, 0.3178, 0.5688], ["O", 0.0805, 0.8797, 0.8609], ["O", 0.8765, 0.4662, 0.768], ["Si", 0.1325, 0.1325, 0.9403], ["Si", 0.8846, 0.8497, 0.9359], ["O", 0.255, 0.1951, 0.4687], ["O", 0.5746, 0.9931, 0.4693], ["O", 0.3607, 0.0447, 0.524], ["Si", 0.5192, 0.1522, 0.9093], ["Ge", 0.4246, 0.5052, 0.7897], ["O", 0.7441, 0.22, 0.6922], ["O", 0.7428, 0.5248, 0.9497], ["O", 0.7826, 0.7319, 0.7353], ["O", 0.8961, 0.5671, 0.6926], ["O", 0.8355, 0.9737, 0.604], ["Si", 0.1891, 0.3868, 0.7554], ["Si", 0.1481, 0.5317, 0.5848], ["Si", 0.553, 0.9997, 0.7724], ["Si", 0.3229, 0.597, 0.6462], ["O", 0.4158, 0.6719, 0.6172], ["O", 0.4339, 0.9325, 0.753], ["Ge", 0.0525, 0.7742, 0.8205], ["O", 0.0433, 0.3779, 0.8963], ["O", 0.5004, 0.1964, 0.9569], ["Si", 0.8035, 0.9862, 0.555], ["Ge", 0.4233, 0.384, 0.7073], ["O", 0.8769, 0.3826, 0.4338], ["Ge", 0.9236, 0.9405, 0.6472], ["O", 0.3782, 0.3737, 0.434], ["O", 0.5306, 0.5204, 0.47], ["O", 0.8552, 0.8993, 0.4358], ["O", 0.3675, 0.8769, 0.9898], ["Si", 0.2033, 0.7252, 0.5195], ["O", 0.2085, 0.5968, 0.5445], ["Si", 0.9664, 0.6391, 0.495], ["Si", 0.1381, 0.801, 0.6825], ["O", 0.3974, 0.5205, 0.6816], ["Si", 0.936, 0.5274, 0.5807], ["O", 0.3143, 0.2757, 0.544], ["O", 0.4672, 0.4772, 0.9181], ["O", 0.2161, 0.2533, 0.9376], ["O", 0.8422, 0.2367, 0.9042], ["Si", 0.8825, 0.192, 0.7059], ["O", 0.2686, 0.7148, 0.474], ["O", 0.855, 0.6874, 0.4678], ["O", 0.4892, 0.8373, 0.525], ["O", 0.0764, 0.8881, 0.6462], ["O", 0.8426, 0.8083, 0.6637], ["O", 0.4399, 0.9508, 0.5956], ["O", 0.7989, 0.8697, 0.9771], ["O", 0.5074, 0.4313, 0.7515], ["Si", 0.785, 0.1048, 0.9201], ["Ge", 0.777, 0.7967, 0.7839], ["Si", 0.1867, 0.3801, 0.913], ["O", 0.5649, 0.3165, 0.5221], ["O", 0.5906, 0.0689, 0.6526], ["O", 0.2093, 0.489, 0.9451], ["O", 0.2619, 0.8346, 0.5476], ["O", 0.8074, 0.511, 0.6057], ["O", 0.4872, 0.4609, 0.8367], ["O", 0.2284, 0.8788, 0.7123], ["O", 0.4253, 0.8673, 0.8429], ["O", 0.2563, 0.0398, 0.8348], ["Ge", 0.7574, 0.6021, 0.9031], ["O", 0.1087, 0.2817, 0.7787], ["Ge", 0.7642, 0.2356, 0.5166], ["O", 0.6519, 0.0911, 0.8987], ["Si", 0.6108, 0.873, 0.4988], ["O", 0.5092, 0.2686, 0.6863], ["Ge", 0.381, 0.9149, 0.7016], ["O", 0.2032, 0.7553, 0.8026], ["O", 0.4839, 0.8113, 0.6808], ["Si", 0.8874, 0.7157, 0.6999], ["O", 0.2825, 0.3817, 0.8745], ["O", 0.5894, 0.3772, 0.602], ["O", 0.1395, 0.6249, 0.9977], ["O", 0.4362, 0.665, 0.7905], ["Ge", 0.4766, 0.6344, 0.908], ["O", 0.6646, 0.908, 0.7888], ["O", 0.9057, 0.5762, 0.5346], ["O", 0.8994, 0.168, 0.7561], ["O", 0.0352, 0.6235, 0.6026], ["O", 0.4331, 0.1939, 0.6045], ["Si", 0.6095, 0.1608, 0.6922], ["O", 0.0951, 0.4835, 0.7336]]}, "structure_after_r2scan": {"lattice_angstrom": [[10.88, 0.0, 0.0], [0.0, 10.88, 0.0], [0.0, 0.0, 32.175]], "sites_fractional": [["Si", 0.976, 0.9782, 0.4208], ["Si", 0.2798, 0.2662, 0.4243], ["Si", 0.9772, 0.4851, 0.4212], ["Si", 0.2838, 0.7709, 0.4271], ["Si", 0.4959, 0.9764, 0.4238], ["Si", 0.7718, 0.2787, 0.4211], ["Si", 0.4828, 0.4763, 0.4233], ["Si", 0.7821, 0.7629, 0.4371], ["Si", 0.128, 0.3738, 0.3827], ["Si", 0.3843, 0.123, 0.3816], ["Si", 0.1271, 0.8677, 0.3846], ["Si", 0.3786, 0.6255, 0.3834], ["Si", 0.6253, 0.3766, 0.3799], ["Si", 0.878, 0.1301, 0.3814], ["Si", 0.6216, 0.8826, 0.3742], ["Si", 0.8643, 0.6336, 0.3804], ["Si", 0.0035, 0.2516, 0.3387], ["Si", 0.2497, 0.9981, 0.3406], ["Si", 0.0012, 0.7503, 0.3394], ["Si", 0.2508, 0.5021, 0.3399], ["Si", 0.5026, 0.2494, 0.3381], ["Si", 0.7558, 0.0061, 0.3378], ["Si", 0.4996, 0.7457, 0.3381], ["Si", 0.7474, 0.5026, 0.338], ["Si", 0.125, 0.125, 0.2959], ["Si", 0.375, 0.375, 0.2959], ["Si", 0.125, 0.625, 0.2959], ["Si", 0.375, 0.875, 0.2959], ["Si", 0.625, 0.125, 0.2959], ["Si", 0.875, 0.375, 0.2959], ["Si", 0.625, 0.625, 0.2959], ["Si", 0.875, 0.875, 0.2959], ["Si", 0.0, 0.0, 0.2536], ["Si", 0.25, 0.25, 0.2536], ["Si", 0.0, 0.5, 0.2536], ["Si", 0.25, 0.75, 0.2536], ["Si", 0.5, 0.0, 0.2536], ["Si", 0.75, 0.25, 0.2536], ["Si", 0.5, 0.5, 0.2536], ["Si", 0.75, 0.75, 0.2536], ["Si", 0.125, 0.375, 0.2113], ["Si", 0.375, 0.125, 0.2113], ["Si", 0.125, 0.875, 0.2113], ["Si", 0.375, 0.625, 0.2113], ["Si", 0.625, 0.375, 0.2113], ["Si", 0.875, 0.125, 0.2113], ["Si", 0.625, 0.875, 0.2113], ["Si", 0.875, 0.625, 0.2113], ["Si", 0.0, 0.25, 0.1691], ["Si", 0.25, 0.0, 0.1691], ["Si", 0.0, 0.75, 0.1691], ["Si", 0.25, 0.5, 0.1691], ["Si", 0.5, 0.25, 0.1691], ["Si", 0.75, 0.0, 0.1691], ["Si", 0.5, 0.75, 0.1691], ["Si", 0.75, 0.5, 0.1691], ["Si", 0.125, 0.125, 0.1268], ["Si", 0.375, 0.375, 0.1268], ["Si", 0.125, 0.625, 0.1268], ["Si", 0.375, 0.875, 0.1268], ["Si", 0.625, 0.125, 0.1268], ["Si", 0.875, 0.375, 0.1268], ["Si", 0.625, 0.625, 0.1268], ["Si", 0.875, 0.875, 0.1268], ["Si", 0.004, 0.9974, 0.0872], ["Si", 0.2464, 0.251, 0.0847], ["Si", 0.9982, 0.5018, 0.0834], ["Si", 0.2543, 0.7452, 0.0854], ["Si", 0.4975, 0.0028, 0.085], ["Si", 0.7447, 0.2507, 0.0841], ["Si", 0.5041, 0.4988, 0.0824], ["Si", 0.7485, 0.7513, 0.0816], ["Si", 0.1234, 0.3744, 0.0415], ["Si", 0.3728, 0.1284, 0.043], ["Si", 0.1284, 0.874, 0.046], ["Si", 0.3706, 0.617, 0.0406], ["Si", 0.6245, 0.3726, 0.0367], ["Si", 0.8743, 0.1164, 0.0479], ["Si", 0.6133, 0.8776, 0.0406], ["Si", 0.8793, 0.6294, 0.0377], ["Si", 0.9752, 0.2574, 0.0062], ["Si", 0.2697, 0.9771, 0.0049], ["Si", 0.0421, 0.7321, 0.0009], ["Si", 0.2422, 0.4966, 0.9961], ["Si", 0.462, 0.2747, 0.9985], ["Si", 0.7571, 0.9935, 0.0031], ["Si", 0.4664, 0.7675, 0.0002], ["Si", 0.783, 0.4732, 0.9975], ["O", 0.3516, 0.6672, 0.8766], ["O", 0.2567, 0.4943, 0.6178], ["O", 0.794, 0.3391, 0.5523], ["O", 0.2085, 0.0252, 0.9617], ["O", 0.0437, 0.028, 0.4623], ["O", 0.835, 0.4776, 0.8658], ["O", 0.9441, 0.3271, 0.6996], ["O", 0.8821, 0.3633, 0.9875], ["O", 0.2793, 0.3315, 0.718], ["O", 0.9316, 0.9854, 0.5328], ["O", 0.0106, 0.6197, 0.8281], ["Si", 0.0025, 0.0893, 0.5064], ["Si", 0.4524, 0.0722, 0.6264], ["O", 0.2229, 0.6928, 0.661], ["O", 0.4256, 0.4766, 0.5461], ["Si", 0.2611, 0.1656, 0.5166], ["O", 0.4975, 0.0737, 0.8109], ["Si", 0.9928, 0.2041, 0.7919], ["O", 0.8469, 0.7339, 0.9052], ["O", 0.6579, 0.5314, 0.54], ["O", 0.7515, 0.1046, 0.9678], ["O", 0.6217, 0.6481, 0.8822], ["O", 0.0151, 0.8055, 0.9559], ["O", 0.4245, 0.0502, 0.8923], ["O", 0.0279, 0.7528, 0.7094], ["Si", 0.9176, 0.3368, 0.8749], ["O", 0.0168, 0.1739, 0.9658], ["Ge", 0.8709, 0.5541, 0.8132], ["Si", 0.4025, 0.0116, 0.8442], ["O", 0.9102, 0.2007, 0.4977], ["O", 0.5967, 0.0951, 0.7347], ["O", 0.6994, 0.2383, 0.4629], ["Si", 0.1188, 0.0222, 0.8511], ["Si", 0.4308, 0.3981, 0.8761], ["O", 0.5099, 0.7146, 0.9543], ["O", 0.3827, 0.8827, 0.4337], ["O", 0.9275, 0.0714, 0.6787], ["O", 0.4986, 0.2689, 0.879], ["O", 0.3635, 0.3833, 0.9919], ["O", 0.7134, 0.1047, 0.5445], ["Si", 0.9478, 0.461, 0.7218], ["Ge", 0.5502, 0.7692, 0.6278], ["O", 0.033, 0.5451, 0.4636], ["O", 0.7182, 0.8791, 0.5298], ["O", 0.9288, 0.2932, 0.8273], ["O", 0.9318, 0.8464, 0.7932], ["O", 0.7568, 0.6668, 0.8143], ["O", 0.0936, 0.0952, 0.8934], ["O", 0.0567, 0.7482, 0.5094], ["O", 0.6455, 0.7789, 0.4588], ["Si", 0.3819, 0.9217, 0.5463], ["O", 0.2685, 0.4617, 0.7869], ["Si", 0.5427, 0.4693, 0.5156], ["Si", 0.7036, 0.4353, 0.5765], ["O", 0.0514, 0.416, 0.5765], ["O", 0.3614, 0.0434, 0.6657], ["O", 0.8702, 0.98, 0.9101], ["Ge", 0.3475, 0.7389, 0.8269], ["O", 0.1248, 0.1265, 0.5314], ["O", 0.0332, 0.0805, 0.8153], ["Ge", 0.4551, 0.3204, 0.567], ["O", 0.0802, 0.8795, 0.8601], ["O", 0.8735, 0.4678, 0.7676], ["Si", 0.1362, 0.1336, 0.9394], ["Si", 0.8859, 0.849, 0.9356], ["O", 0.2457, 0.199, 0.4672], ["O", 0.572, 0.9979, 0.4674], ["O", 0.351, 0.0463, 0.5214], ["Si", 0.5204, 0.1531, 0.9088], ["Ge", 0.4238, 0.5037, 0.7886], ["O", 0.7429, 0.2193, 0.6906], ["O", 0.7448, 0.5196, 0.9494], ["O", 0.786, 0.7358, 0.7339], ["O", 0.8915, 0.5657, 0.6917], ["O", 0.8259, 0.9724, 0.6031], ["Si", 0.1877, 0.3881, 0.7528], ["Si", 0.1506, 0.5276, 0.5852], ["Si", 0.552, 0.0005, 0.7702], ["Si", 0.3294, 0.6013, 0.6435], ["O", 0.4221, 0.673, 0.6133], ["O", 0.4348, 0.93, 0.7506], ["Ge", 0.054, 0.7744, 0.8197], ["O", 0.0454, 0.38, 0.895], ["O", 0.5027, 0.1962, 0.9563], ["Si", 0.7978, 0.9848, 0.5538], ["Ge", 0.4241, 0.3903, 0.7049], ["O", 0.872, 0.3853, 0.4335], ["Ge", 0.9195, 0.9404, 0.6454], ["O", 0.3769, 0.3755, 0.4346], ["O", 0.5379, 0.5193, 0.4683], ["O", 0.8554, 0.8936, 0.433], ["O", 0.3676, 0.8748, 0.9884], ["Si", 0.2011, 0.7243, 0.5195], ["O", 0.2059, 0.5957, 0.5444], ["Si", 0.9647, 0.6371, 0.4969], ["Si", 0.1381, 0.8021, 0.6792], ["O", 0.4057, 0.5289, 0.6793], ["Si", 0.939, 0.519, 0.5823], ["O", 0.312, 0.2792, 0.5418], ["O", 0.4694, 0.4783, 0.9167], ["O", 0.2221, 0.2521, 0.9339], ["O", 0.8465, 0.2348, 0.902], ["Si", 0.8809, 0.1913, 0.705], ["O", 0.2645, 0.7144, 0.4736], ["O", 0.847, 0.6884, 0.4738], ["O", 0.486, 0.8425, 0.522], ["O", 0.0729, 0.8888, 0.6433], ["O", 0.8422, 0.8057, 0.6614], ["O", 0.4369, 0.956, 0.5929], ["O", 0.7988, 0.8699, 0.9761], ["O", 0.5065, 0.4337, 0.7495], ["Si", 0.787, 0.1042, 0.9188], ["Ge", 0.7796, 0.7998, 0.7827], ["Si", 0.1887, 0.3816, 0.9119], ["O", 0.5636, 0.3143, 0.5206], ["O", 0.5876, 0.0733, 0.6499], ["O", 0.2111, 0.4877, 0.9448], ["O", 0.2612, 0.834, 0.547], ["O", 0.8091, 0.4998, 0.606], ["O", 0.4887, 0.4585, 0.8349], ["O", 0.2265, 0.8808, 0.7094], ["O", 0.4313, 0.8674, 0.8394], ["O", 0.2586, 0.0371, 0.8348], ["Ge", 0.7584, 0.6012, 0.904], ["O", 0.1104, 0.2775, 0.7742], ["Ge", 0.7551, 0.2324, 0.5145], ["O", 0.6542, 0.0965, 0.8969], ["Si", 0.6082, 0.8759, 0.4958], ["O", 0.5084, 0.2733, 0.684], ["Ge", 0.3795, 0.9161, 0.6996], ["O", 0.205, 0.7561, 0.802], ["O", 0.4805, 0.8134, 0.6773], ["Si", 0.8876, 0.7144, 0.698], ["O", 0.282, 0.3902, 0.8727], ["O", 0.5868, 0.3762, 0.6003], ["O", 0.1435, 0.6273, 0.9959], ["O", 0.4337, 0.6631, 0.789], ["Ge", 0.4795, 0.6362, 0.9086], ["O", 0.6674, 0.9125, 0.7856], ["O", 0.9106, 0.568, 0.5362], ["O", 0.8991, 0.1659, 0.755], ["O", 0.0367, 0.6156, 0.6045], ["O", 0.4269, 0.1976, 0.6028], ["Si", 0.6069, 0.164, 0.6899], ["O", 0.091, 0.4854, 0.7327]]}, "definitions": "The barrier for holes is the channel's valence edge less the insulator's, and that for electrons is the insulator's conduction edge less the channel's. By our own rule, the glass's valence edge passes over one filled level for every 20 anions, which in oxides usually puts it 0.2 to 0.7 eV under the highest, and with nitrogen can put it further. Its conduction edge passes over up to as many empty levels that are spread over fewer than ten atoms.", "run_times": ["r²SCAN and HSE06 on the channel's crystal in our DFT code (8 atoms): 26 s on 16 vCPUs (Intel Xeon).", "melt, quench and vibrations of the glass with PET-MAD, 6 runs (120 atoms): 1,180 to 2,224 s each on 4 vCPUs (AMD EPYC, Intel Xeon).", "r²SCAN relaxation of the glass in our DFT code, 6 runs (120 atoms): 95 to 246 s each on 16 vCPUs (AMD EPYC, Intel Xeon).", "levels of the glass in our DFT code, once with HSE06 and twice with dielectric-dependent PBE0, 6 runs (120 atoms): 286 to 622 s each on 16 vCPUs (AMD EPYC).", "melt and quench of the insulator on the channel with PET-MAD, 10 runs (233 atoms): 927 to 1,444 s each on 16 vCPUs (AMD EPYC).", "r²SCAN relaxation of the stack in our DFT code, 10 runs (233 atoms): 106 to 284 s each on 16 vCPUs (AMD EPYC, Intel Xeon)."]}